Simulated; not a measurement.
{"fragment": "Al(C2H5)Cl", "formula": "AlC2H5Cl", "face": "Ni₂Al₃(10-11)", "about": "Part of a network of reactions for the thermal atomic layer deposition of Ni2Al3 on itself. The slab was cut from the crystal at rev-vdW-DF2's lattice (a = 4.023, c = 4.895 Å), and is 8.5 Å thick, with its lowest 56% of atoms held and Al outermost. In rev-vdW-DF2 it had the lowest surface energy of 27 endings of 9 low-index faces that aren't polar, each in its smallest cell, at chemical potentials midway between those of the film's equilibria with its two neighbouring solids. In rev-vdW-DF2's tests of this slab with Cl, CO and an adatom, a finer k-mesh than the energies' moved an energy of adsorption by up to 0.01 eV (0.9%), a wider cell (where the site was the same) by 0.01 eV (0.9%), and more held layers by 0.04 eV (2.9%), where the percentages are of those energies' mean size.", "method": "Plane-wave PAW DFT. rev-vdW-DF2 made the structures and vibrations, from starts that learned potentials proposed, and r²SCAN+rVV10, optB88-vdW and RPBE are single points on those structures. optB88-vdW is close kin to rev-vdW-DF2, so their agreement shows little, and RPBE has no dispersion, so it binds large fragments too weakly. A star marks what is adsorbed. Each fragment is alone in its cell on a clean face, where a film that grows is crowded and rough. Energies are electronic, with no zero-point energy unless they say so. The slab is Al60Ni30, with its lowest 50 atoms held, in a cell of 1.21 nm² by 27.5 Å, with a dipole correction. Its k-mesh is 2×2 shifted for structures and 3×3 for energies, which are extrapolated from a Gaussian smearing of 0.2 eV. Each energy had a search for lower electronic states. rev-vdW-DF2's also tested for a magnet, and the other methods have spin only where it found one. Free molecules and solids were relaxed in rev-vdW-DF2 too, in cells and meshes of their own, and each method has one cutoff for them and the slab. Atoms count as bonded within 1.22 times the sum of their covalent radii plus 0.1 Å, and hollows of different stacking aren't told apart. Wavenumbers are with the slab held still, so by the reduced mass the stretch of a bond to one of its atoms is too low, by up to about half where that atom is much the lighter.", "search": "The learned potential PET-MAD relaxed 112 starts, which were made by docking it at random sites. It then tried 64 changes to the lowest. Another learned potential relaxed 144 more starts. DFT relaxed 5 of the proposed structures.", "known_errors": ["Against 9 binding energies of H, O and small molecules on Ru, Rh and Ir, derived from measurements, the mean absolute error was 0.33 eV (29% of the mean size) in rev-vdW-DF2, 0.49 (43%) in r²SCAN+rVV10, 0.33 (29%) in optB88-vdW and 0.29 (25%) in RPBE. In rev-vdW-DF2, all of them were too strong. RPBE's error is mostly that of NH₃ and two alkanes, which it binds too weakly or not at all. In rev-vdW-DF2, 7 differences between them of over 0.2 eV (0.61 on average) were 25% off, and 100% had the right sign. So rev-vdW-DF2 missed our pass mark (0.2 eV and 25%, with differences under 50% off and 85% right in sign). Trends between faces are barely tested. No measured case had a halogen, a precursor or a large ligand, or was on Mo or a compound.", "In all 26 whole reactions that were checked against tabulated enthalpies (of metal halides, carbonyls and RuO₄), all four methods put the way from the gaseous precursor to the film too far uphill, by a mean 1.6 to 1.9 eV a molecule (47% to 57% of the mean size). Their spread doesn't show this error, and how it's shared among the steps is unknown.", "A random 75 early fragments were searched again, about three times as hard and from another seed. In rev-vdW-DF2 that found a state over 0.1 eV lower (3% of a mean formation energy) in 6 of them, by at most 0.8 eV. The larger ones among them had had about 50 to 65 starts on PET-MAD, where later ones have 112."], "first_starts_that_became_something_else_on_PET-MAD": {"AlCl* + C2H5*": 1}, "formation_energy_eV": {"reaction": "Al(solid) + 2 CH4(g) + HCl(g) → Al(C2H5)Cl* + 2 H2(g)", "rev-vdW-DF2": -0.93, "r²SCAN+rVV10": -0.88, "optB88-vdW": -1.15, "RPBE": -0.19, "range": "0.96 eV, 122% of their mean size (0.27 eV without RPBE)", "signs": "agree"}, "in_rev-vdW-DF2": {"bonded": "Al to 4 Al; Cl to 1 Al", "bonds_to_the_slab_Å": {"Al1–Al(s)": [2.68, 2.73, 2.73, 2.83], "Cl9–Al(s)": [2.35]}, "own_bonds_Å": {"Al1–C2": 1.99, "C2–H3": 1.1, "C2–H4": 1.1, "C2–C5": 1.53, "C5–H6": 1.1, "C5–H7": 1.1, "C5–H8": 1.1, "Al1–Cl9": 2.41}, "bader_charge_e": -0.45, "bader_charges_e": {"Al1": 1.14, "C2": -0.64, "H3": -0.01, "H4": -0.01, "C5": 0.03, "H6": -0.03, "H7": -0.01, "H8": -0.03, "Cl9": -0.89}, "work_function_eV": {"clean": 3.87, "with_it": 4.12}, "largest_move_of_a_slab_atom_Å": 0.29, "poses_and_their_eV_above_it_on_the_structures_mesh": [["Al to 4 Al; Cl to 1 Al", 0.0], ["Al to 4 Al; Cl to 1 Al", 0.03], ["Al to 2 Al; Cl to 1 Al", 0.07]], "structure_Å": "Al1 0.00 0.00 2.02; C2 -0.40 -0.64 3.85; H3 -0.95 0.16 4.37; H4 0.56 -0.76 4.38; C5 -1.20 -1.95 3.88; H6 -2.17 -1.84 3.36; H7 -1.42 -2.28 4.90; H8 -0.66 -2.77 3.37; Cl9 1.22 2.04 2.45; Al(s) 1.71 -0.91 0.09; Al(s) -1.61 1.07 0.09; Al(s) 1.08 1.80 0.12; Al(s) -0.93 -1.57 0.05"}, "run_times": ["a search for a fragment's poses with the learned potential PET-MAD (99 atoms): 632 s on 16 vCPUs (AMD EPYC).", "relaxations with a learned potential, and not DFT (99 atoms): 38 s on one shared H100.", "rev-vdW-DF2 relaxation of a slab, 6 runs (90 to 99 atoms): 31 to 580 s each on 16 vCPUs (AMD EPYC, Intel Xeon).", "rev-vdW-DF2 single point on a slab, with a search for lower electronic states, 4 runs (90 to 99 atoms): 22 to 615 s each on 16 vCPUs (AMD EPYC, Intel Xeon).", "r²SCAN+rVV10 single point on a slab, with a search for lower electronic states, 2 runs (90 to 99 atoms): 155 to 209 s each on 16 vCPUs (AMD EPYC, Intel Xeon).", "optB88-vdW single point on a slab, with a search for lower electronic states, 2 runs (90 to 99 atoms): 82 to 123 s each on 16 vCPUs (Intel Xeon).", "RPBE single point on a slab, with a search for lower electronic states, 2 runs (90 to 99 atoms): 166 to 205 s each on 16 vCPUs (Intel Xeon).", "rev-vdW-DF2 force constants of an adsorbate by finite differences in the DFT code, 2 runs (99 atoms): 1,197 to 1,244 s each on 16 vCPUs (Intel Xeon)."]}